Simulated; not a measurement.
{"formula": "YSc5N6", "space_group": "C2/m", "property": "electric field gradients and quadrupole couplings", "method": {"name": "r²SCAN", "program": "dft", "known_error": "In our tests on 74 crystals, 83 quadrupole couplings of various elements lay typically 10% from the measured ones, and within 25% four times in five, though small ones can be far off."}, "notes": ["The gradients are for atoms at rest. Vzz is the tensor's principal value of largest size. A coupling is the size of eQVzz/h, for the isotope's tabulated quadrupole moment Q (Stone, IAEA, INDC(NDS)-0833, 2021). A site's number counts its element's sites in the structure's order."], "caution": "The crystal's structure or ground state is in some doubt; see the notes after the results.", "structure": {"cell": {"a": 5.6, "b": 9.701, "c": 5.595, "beta": 109.47}, "sites": [["Y", "2a", 0, 0, 0], ["Sc", "2d", 0, 0.5, 0.5], ["Sc", "4g", 0, 0.3337, 0], ["Sc", "4h", 0, 0.1689, 0.5], ["N", "4i", 0.2582, 0, 0.7446], ["N", "8j", 0.2435, 0.3284, 0.7453]], "relaxed_in": "r²SCAN", "starting_structure": "a calculated one from the Alexandria database"}, "values": {"sites": {"Y": {"Vzz_1e21_V_per_m2": 0.42, "asymmetry": 0.11}, "Sc1": {"Vzz_1e21_V_per_m2": -2.43, "asymmetry": 0.36, "Vzz_axis": "towards a neighbouring N", "isotope": "45Sc", "quadrupole_coupling_size_MHz": 12.9, "highest_NQR_line_MHz": 2.73}, "Sc2": {"Vzz_1e21_V_per_m2": -0.38, "asymmetry": 0.04, "Vzz_axis": "at 53° to its shortest bond (to N)", "isotope": "45Sc", "quadrupole_coupling_size_MHz": 2.03, "highest_NQR_line_MHz": 0.434}, "Sc3": {"Vzz_1e21_V_per_m2": 1.17, "asymmetry": 0.18, "Vzz_axis": "towards a neighbouring N", "isotope": "45Sc", "quadrupole_coupling_size_MHz": 6.23, "highest_NQR_line_MHz": 1.33}, "N1": {"Vzz_1e21_V_per_m2": -0.96, "asymmetry": 0.41, "isotope": "14N", "quadrupole_coupling_size_MHz": 0.476, "highest_NQR_line_MHz": 0.406}, "N2": {"Vzz_1e21_V_per_m2": -0.98, "asymmetry": 0.2, "isotope": "14N", "quadrupole_coupling_size_MHz": 0.484, "highest_NQR_line_MHz": 0.387}}}, "ground_state": {"method": "r²SCAN", "program": "dft", "energy_above_hull_meV_per_atom": 39, "magnetic_order": "none"}, "notes_on_the_results": {"notes": ["The remaining notes are on the crystal's structure and ground state.", "In r²SCAN, a gap as narrow as this crystal's is often half the real one, or less."]}, "run_times": {"this_property": ["r²SCAN single point with electric field gradients (12 atoms, 288 k-points): 7 s on 4 vCPUs (AMD EPYC)."]}}